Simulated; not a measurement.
{"molecule": "SiFCl3", "what": "The cross section and rate for the ionisation of trichlorofluorosilane by electrons, with its polarisability, in the gas", "formula": "Cl3FSi", "about": "Each species is calculated as one molecule in vacuum, in its lowest form found. Molecules are chosen to fill series, and some have never been made.", "series": ["The ions of MFCl3, in the gas", "The ions of SiCl3X, in the gas", "The ions of SiFX3, in the gas", "The ions of SiF₄₋ₙClₙ, in the gas", "The ions of SiFClₙ, in the gas"], "method": {"structure": "The lowest form found of the neutral, a singlet, from starts that the learned potential OrbMol-v2 proposed. It was relaxed in ωB97X-D3(BJ), in PySCF.", "cross_section": "The binary-encounter-Bethe (BEB) model of Kim and Rudd (Phys. Rev. A 50, 3954), a formula with no fitted constant, on the binding and kinetic energies of Hartree–Fock orbitals from PySCF 2.15.1. Those are in def2-TZVP. The level with the largest share (94%) of the orbital that ωB97X-D3(BJ)'s ion lacks is moved to ωB97M-V's vertical ionisation energy, as is any that lies above that, and the others keep Hartree–Fock's energies, which are often too deep. The rates depend strongly on those levels, so they're rougher than the peak. It's the total over all the ions that a collision gives, but leaves out excitation followed by autoionisation. Orbitals of like energies are listed together. Atoms beyond Ne have that basis uncontracted, and SBKJC core potentials, after Huo and Kim (Chem. Phys. Lett. 319, 576). Ionisation from those cores is left out.", "on_G₀W₀'s_levels": "The same sum, on ωB97X-D3(BJ)'s orbitals in that basis, with their binding energies from PySCF's G₀W₀ (density-fitted, by analytic continuation), and with no level moved. Each estimates a band of the photoelectron spectrum, without spin–orbit coupling, though beyond about 20 eV a real band often breaks up into satellites. Levels that DFT puts deeper than 40 eV only keep DFT's energies, and are marked so. A level's make-up is Löwdin's, in the free atoms' orbitals.", "dipole_and_polarisability": "ωB97M-V without its VV10 term, in PySCF, with all electrons in x2c-TZVPPall and diffuse functions. The polarisability is the electronic part alone, from the dipole in small static fields."}, "checks_against_measurements": ["On 13 measured peak cross sections of main-group molecules (etchants, CO2 and halides of Si, Ga, Ge and Sn), BEB on Hartree–Fock's levels is off by a mean of 1.54 Å² (20.6%), and it misses the limits that were set beforehand (20% in values, 50% in their differences, and 85% of those with the right sign). Its mean signed error is -9.8%, and its largest is 3.71 Å². Its differences between related molecules are 38% off, and 10 of the 11 that are clearly not zero have the right sign. On those 13, BEB on G₀W₀'s levels is off by 22.7%, and misses the limits too. On 7 more (alcohols, oxides of nitrogen and C2H2), which are too few to judge, the two are off by 12.5% and 20.6%, or 16.1% and 19.5% with a rough value for SiMe4.", "The rates, and the cross sections away from the peak, aren't checked.", "On 240 measured photoelectron bands up to 20 eV, of 50 small closed-shell molecules with no metal (matched in order), G₀W₀ is off by a mean of 0.24 eV (1.6%) and at most 1.0 eV, which passes the limit of 3% that was set beforehand. On 58 measured first bands of closed shells, many with heavy atoms, G₀W₀ is off by a mean of 0.15 eV (1.3%) and at most 0.5 eV, which passes the limit of 3% that was set beforehand. Radicals' aren't checked.", "On 16 measured polarisabilities (of hydrides, halides, three metallocenes and OsO4), ωB97M-V is off by a mean of 0.31 Å³ (3.6%), which passes the limit of 6% that was set beforehand, as do its trends. Its mean signed error is -2.2%, and its largest is 0.93 Å³. Its differences between related molecules are 11% off, and 23 of the 23 that are clearly not zero have the right sign."], "vertical_ionisation_energy_eV": {"ωB97M-V": 12.1, "PBE0-D3(BJ)": 11.71, "r²SCAN-D4": 11.44, "B2GP-PLYP-D3(BJ)": 12.02, "CCSD(T)": 12.27}, "Hartree–Fock_orbitals_[binding_eV,kinetic_eV,electrons]": [[13.0, 25.1, 2, "moved to the ionisation energy"], [13.3, 25.2, 4], [14.1, 23.6, 4], [14.4, 23.9, 2], [15.9, 27.8, 4], [18.2, 32.3, 2], [19.3, 75.0, 4], [21.6, 63.4, 2], [30.6, 14.9, 4], [31.7, 13.4, 2], [44.4, 102.0, 2], [716.3, 1013.4, 2]], "BEB_cross_section_Å²": {"15 eV": 0.683, "20 eV": 3.2, "30 eV": 7.13, "50 eV": 10.6, "70 eV": 11.5, "100 eV": 11.3, "200 eV": 9.1, "500 eV": 5.39, "1000 eV": 3.27}, "its_peak": {"eV": 78, "Å²": 11.5}, "BEB_rate_coefficient_for_Maxwellian_electrons_m³_per_s": {"kT = 2 eV": {"value": 9.8e-17, "with_the_methods'_highest_and_lowest_ionisation_energies": [9.5e-17, 1.2e-16]}, "kT = 3 eV": {"value": 1.2e-15, "with_the_methods'_highest_and_lowest_ionisation_energies": [1.2e-15, 1.3e-15]}, "kT = 5 eV": {"value": 1.1e-14, "with_the_methods'_highest_and_lowest_ionisation_energies": [1.1e-14, 1.1e-14]}, "kT = 10 eV": {"value": 6.8e-14, "with_the_methods'_highest_and_lowest_ionisation_energies": [6.8e-14, 7e-14]}}, "on_G₀W₀'s_levels": {"G₀W₀_levels_[binding_eV,kinetic_eV,electrons,make-up]": [[12.4, 25.4, 2, "100% Cl 3p"], [12.7, 26.7, 4, "96% Cl 3p"], [13.4, 24.3, 4, "97% Cl 3p"], [13.7, 25.6, 2, "87% Cl 3p"], [14.9, 38.4, 4, "67% Cl 3p, 23% F 2p"], [17.0, 45.2, 2, "43% Cl 3p, 37% F 2p"], [17.1, 62.9, 4, "69% F 2p"], [19.5, 50.7, 2, "48% F 2p, 22% Cl 3p"], [26.1, 15.1, 4, "84% Cl 3s"], [27.0, 13.7, 2, "75% Cl 3s"], [38.3, 102.0, 2, "85% F 2s"], [674.5, 1012.8, 2, "100% F 1s", "DFT's"]], "BEB_cross_section_Å²": {"15 eV": 0.963, "20 eV": 3.83, "30 eV": 8.13, "50 eV": 11.9, "70 eV": 12.7, "100 eV": 12.5, "200 eV": 9.98, "500 eV": 5.88, "1000 eV": 3.56}, "its_peak": {"eV": 76, "Å²": 12.8}, "BEB_rate_coefficient_for_Maxwellian_electrons_m³_per_s": {"kT = 2 eV": 1.3e-16, "kT = 3 eV": 1.5e-15, "kT = 5 eV": 1.3e-14, "kT = 10 eV": 7.8e-14}, "agreement": "Its first level, at 12.35 eV, is 2% above ωB97M-V's vertical ionisation energy without its spin–orbit shift. Its peak is 11% above that on Hartree–Fock's levels, and its rate at kT = 3 eV is 24% above theirs."}, "in_ωB97M-V": {"dipole_moment_D": 0.56, "mean_polarisability_Å³": 9.38}, "atoms_in_ωB97X-D3(BJ)_Å": "Si 0.000 0.000 0.000; F 1.147 -0.872 -0.646; Cl 0.647 1.900 0.147; Cl -0.416 -0.743 1.823; Cl -1.622 -0.100 -1.186", "run_times": ["ωB97X-D3(BJ) relaxations of a neutral species, with its vibrations, and its single points in four functionals and with spin–orbit coupling, and its ions at that structure, its Hartree–Fock orbitals and its dipole in small fields, in PySCF (5 atoms): 250 s on 4 vCPUs (AMD EPYC).", "ωB97X-D3(BJ) single points of a neutral and its cation, with the neutral's Hartree–Fock orbitals and G0W0 levels, in PySCF (5 atoms): 34 s on 4 vCPUs (AMD EPYC)."]}